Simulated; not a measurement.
{"formula": "YRuPdGe2", "space_group": "I-4m2", "property": "orbital make-up of the electronic states", "method": {"name": "r²SCAN, with Löwdin's projections of the states", "program": "our DFT code", "known_error": "In our tests on 61 crystals, our DFT code and VASP agreed within 0.05 eV on a centre and 1 point on a share nine times in ten, but another choice of orbitals often changes a share by 10 to 60% of itself, and typically moves a centre by 0.1 eV, or by 0.3 for an early metal's d and 0.7 for a metal's p."}, "notes": ["Our DFT code projects the states on free atoms' orbitals, made orthogonal by Löwdin's method, and our own script averages over energy, so counts and shares are approximate.", "A shell's centre is the mean energy of the middle 80% of its filled states, over all its element's atoms, and its marks are the means around their 10% and 90% points. Its count includes its share of the bonds, so a formally empty shell has one too.", "Energies are from the Fermi level, and states are counted down to −12 eV, or −17 for Y 4d, Ge 4s and Ge 4p. A shell may have gaps between its marks, so its centre is a mean and needn't be a level. Weight in a distant band can pull a mark far out, and the centre too.", "Densities of states are of both spins, and are converged to about 5%, except beside narrow peaks and in dips. Those at the Fermi level are averaged over about 0.1 eV, so beside a steep edge they take in its tail.", "The rest of the states lies in shells that aren't named, such as most elements' outer s, or in no orbital, as between the atoms. Most metals' empty p shells aren't projected on, so their neighbours' counts and shares take in part of that weight.", "The d shell of Y is wide enough to take in part of the neighbours' states, so its weight in the filled states and at the Fermi level can be too high."], "structure": {"cell": {"a": 4.119, "c": 10.424}, "sites": [["Y", "2a", 0, 0, 0], ["Ru", "2c", 0, 0.5, 0.25], ["Pd", "2d", 0, 0.5, 0.75], ["Ge", "4e", 0, 0, 0.3795]], "relaxed_in": "r²SCAN", "starting_structure": "a calculated one from the Alexandria database"}, "values": {"filled_shells": {"Y 4d": {"electrons_per_atom": 2.0, "centre_eV": -2.77, "lower_mark_eV": -8.1, "upper_mark_eV": -0.3}, "Ru 4d": {"electrons_per_atom": 7.5, "centre_eV": -2.49, "lower_mark_eV": -5.1, "upper_mark_eV": -0.9}, "Pd 4d": {"electrons_per_atom": 9.2, "centre_eV": -4.23, "lower_mark_eV": -5.8, "upper_mark_eV": -2.3}, "Ge 4s": {"electrons_per_atom": 1.3, "centre_eV": -9.64, "lower_mark_eV": -11.2, "upper_mark_eV": -4.5}, "Ge 4p": {"electrons_per_atom": 2.9, "centre_eV": -3.9, "lower_mark_eV": -6.6, "upper_mark_eV": -1.3}}, "states_at_the_fermi_level_per_eV_per_atom": 0.48, "mean_states_per_eV_per_atom_in_ranges_from_the_fermi_level": {"−1.5 to 0 eV": 0.51, "−0.3 to 0 eV": 0.39, "0 to 0.3 eV": 0.51, "0 to 1.5 eV": 0.53}, "shares_at_the_fermi_level_percent": {"Ru 4d": 33, "Y 4d": 29, "Ge 4p": 20, "Pd 4d": 9, "Ge 4s": 2, "the rest": 6}, "states_at_the_fermi_level_per_eV_per_atom_of_its_element": {"Y 4d": 0.7, "Ru 4d": 0.79, "Pd 4d": 0.22, "Ge 4s": 0.027, "Ge 4p": 0.24}}, "ground_state": {"method": "r²SCAN", "program": "our DFT code", "energy_above_hull_meV_per_atom": 23, "magnetic_order": "none"}, "notes_on_the_results": {"notes": ["Within 1.5 eV of the Fermi level the density of states, per eV and atom and averaged over about 0.1 eV, is highest (1.09) at the lower end of that range. Within 1.5 eV of the Fermi level it is lowest (0.26) at the upper end of that range."]}, "run_times": {"this_property": ["Our DFT code, r²SCAN single point with density of states (5 atoms, 9×9×9 k-mesh, 17×17×17 k-mesh for the density of states): 57 s on 4 vCPUs (AMD EPYC)."]}}